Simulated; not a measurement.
{"step": "SiF2I* → SiFI* + F*", "face": "tetragonal WSi₂(112)", "about": "Part of a network of reactions for the thermal atomic layer deposition of WSi2 on itself. The slab was cut from the crystal at rev-vdW-DF2's lattice (a = 3.226, c = 7.858 Å), and is 8.4 Å thick, with its lowest 57% of atoms held and Si outermost. In rev-vdW-DF2 it had the lowest surface energy of 19 endings of 9 low-index faces that aren't polar, each in its smallest cell, at chemical potentials midway between those of the film's equilibria with its two neighbouring solids. In rev-vdW-DF2's tests of this slab with Cl, CO and an adatom, a finer k-mesh than the energies' moved an energy of adsorption by up to 0.005 eV (0.3%), a wider cell (where the site was the same) by 0.04 eV (2.4%), and more held layers by 0.09 eV (5.5%), where the percentages are of those energies' mean size. Its outer atoms shift off their symmetric places, in patterns that lie within 0.02 eV a cell of one another. The film is taken to be this form of the crystal, though it may grow in another, or be amorphous.", "method": "Plane-wave PAW DFT in our DFT code. rev-vdW-DF2 made the structures and vibrations, from starts that learned potentials proposed, and r²SCAN+rVV10, optB88-vdW and RPBE are single points on those structures. optB88-vdW is close kin to rev-vdW-DF2, so their agreement shows little, and RPBE has no dispersion, so it binds large fragments too weakly. A star marks what is adsorbed. Each fragment is alone in its cell on a clean face, where a film that grows is crowded and rough. Energies are electronic, with no zero-point energy unless they say so. The slab is W24Si60, with its lowest 48 atoms held, in a cell of 1.24 nm² by 25 Å, with a dipole correction. Its k-mesh is 2×2 shifted for structures and 3×3 for energies, which are extrapolated from a Gaussian smearing of 0.2 eV. Each energy had a search for lower electronic states. rev-vdW-DF2's also tested for a magnet, and the other methods have spin only where it found one. Wavenumbers are with the slab held still, so by the reduced mass the stretch of a bond to one of its atoms is too low, by up to about half where that atom is much the lighter. Reactants and products are each at their lowest found, and apart, from runs that aren't among those timed here. Atoms count as bonded within 1.22 times the sum of their covalent radii plus 0.1 Å, and hollows of different stacking aren't told apart.", "search": "The learned potential PET-MAD began 18 scans and 40 guesses with the bonds half made, and refined the lowest, which it also tried at 24 other places. Another learned potential climbed from 32 copies of the lowest tops. DFT tried 2 of the lowest paths, and a lower one may exist. Moves between sites and conformers are taken to be faster than the step. One calculator jumped between all these structures, which is the likely cause of any warning on its trajectory's energy.", "known_errors": ["Against 15 barriers of small molecules on Ru, Rh, Ir and NiAl, derived from measurements (three are those of functionals that match molecular beams, one of them RPBE), the mean absolute error was 0.41 eV (46% of the mean size) in rev-vdW-DF2, 0.50 (55%) in r²SCAN+rVV10, 0.35 (39%) in optB88-vdW and 0.16 (18%) in RPBE. On average rev-vdW-DF2 put the 7 from the gas 0.56 eV (77%) too low, the 5 splittings on the surface 0.29 eV (31%) too low and the 3 recombinations 0.28 eV (22%) too high. In rev-vdW-DF2, 29 differences between them of over 0.2 eV (0.87 on average) were 58% off, and 86% had the right sign. So rev-vdW-DF2 missed our pass mark (0.2 eV and 25%, with differences under 50% off and 85% right in sign). RPBE met it. Trends between faces are barely tested. No measured case had a halogen, a precursor or a large ligand, or was on Mo or a silicide.", "A random 162 steps were searched again on PET-MAD alone, about three times as hard and from another seed. In rev-vdW-DF2 its top was over 0.1 eV lower (about 14% of a typical barrier) in 24, and that much higher in 11. Only 10 of the lower ones were converged saddles that lead to the products, and those were at most 0.5 eV lower.", "As a test of the program alone, VASP made r²SCAN+rVV10 single points on the same structures for 1099 steps of smaller fragments without spin. Its barriers differed from our DFT code's by a mean 0.004 eV (0.6% of their mean size), and by at most 0.03."], "outcome": "The top is a saddle that was converged on DFT's forces, with a negative curvature along its mode. DFT relaxations from its two sides gave the structures before and after it. Those could stop at 0.05 eV/Å, so either may be a shelf and no true minimum.", "top_above_the_reactants_eV": {"rev-vdW-DF2": 0.35, "r²SCAN+rVV10": 0.38, "optB88-vdW": 0.44, "RPBE": 0.64, "range": "0.29 eV, 64% of their mean size (0.09 eV without RPBE)"}, "reaction_energy_eV": {"rev-vdW-DF2": -0.28, "r²SCAN+rVV10": -0.36, "optB88-vdW": -0.21, "RPBE": -0.12, "range": "0.24 eV, 99% of their mean size (0.15 eV without RPBE)", "signs": "agree"}, "rates": {"about": "By transition-state theory, at kT/h over the highest in free energy of the top and the two sides, with no tunnelling, diffusion or count of equivalent paths. Where two fragments meet, a constant is per site, and is to be multiplied by both coverages. The adsorbate's atoms vibrate harmonically on a rigid slab, with imaginary modes and those under 50 cm⁻¹ raised to that, which understates the entropy of what is loosely bound.", "°C": [200, 300, 400], "forward": {"rev-vdW-DF2_zero_point_change_to_the_top_eV": -0.02, "rev-vdW-DF2_prefactor_over_the_top_at_300_°C_per_s": "8.9e+11", "log10_rate_constant_per_s": {"rev-vdW-DF2": [8.5, 9.1, 9.5], "r²SCAN+rVV10": [8.1, 8.8, 9.3], "optB88-vdW": [7.5, 8.3, 8.8], "RPBE": [5.4, 6.5, 7.4], "range": [3.1, 2.6, 2.1], "range_without_RPBE": [1.0, 0.8, 0.7]}}, "backward": {"rev-vdW-DF2_zero_point_change_to_the_top_eV": -0.01, "rev-vdW-DF2_prefactor_over_the_top_at_300_°C_per_s": "1.8e+12", "log10_rate_constant_per_s": {"rev-vdW-DF2": [5.6, 6.8, 7.6], "r²SCAN+rVV10": [4.4, 5.8, 6.7], "optB88-vdW": [5.3, 6.6, 7.4], "RPBE": [4.2, 5.6, 6.6], "range": [1.4, 1.2, 1.0], "range_without_RPBE": [1.2, 1.0, 0.9]}}}, "in_rev-vdW-DF2": {"apart": {"SiF2I*": "Si to 1 Si", "F*": "F to 1 Si", "SiFI*": "Si to 1 Si and 1 W"}, "along_the_path": {"before": {"eV_against_the_top_on_the_structures_mesh": -0.26, "parting_Si2–F3_Å": 1.62, "bonded": "Si to 2 Si and 1 W; I to 1 Si"}, "top": {"eV_against_the_top_on_the_structures_mesh": 0.0, "parting_Si2–F3_Å": 1.76, "bonded": "Si to 2 Si and 1 W; F to 1 Si"}, "after": {"eV_against_the_top_on_the_structures_mesh": -0.56, "parting_Si2–F3_Å": 2.96, "bonded": "Si to 1 Si and 1 W; F to 1 Si"}}, "at_the_top": {"bonds_to_the_slab_Å": {"Si2–W(s)": [2.5], "Si2–Si(s)": [2.76, 2.85], "F3–Si(s)": [2.06]}, "own_bonds_Å": {"F1–Si2": 1.61, "Si2–F3": 1.76, "Si2–I4": 2.5}, "bader_charge_e": -0.46, "bader_charges_e": {"F1": -0.86, "Si2": 1.75, "F3": -0.88, "I4": -0.46}, "work_function_eV": {"clean": 4.63, "with_it": 4.92}, "d_band_centre_of_the_bonded_atoms_when_clean_eV": -0.31, "largest_move_of_a_slab_atom_Å": 0.29, "wavenumbers_cm-1": "6i 32 58 71 162 171 195 207 316 385 520 821", "structure_Å": "F1 0.00 0.00 2.26; Si2 1.19 -0.66 1.39; F3 2.46 0.47 1.86; I4 1.91 -2.59 2.81; W(s) 1.20 -0.70 -1.10; Si(s) -0.29 -2.53 0.01; Si(s) 3.24 0.69 -0.04"}}, "run_times": ["a search for a fragment's poses with the learned potential PET-MAD (88 atoms): 485 s on 16 vCPUs (AMD EPYC).", "a search for a step's saddles with the learned potential PET-MAD (88 atoms): 1,017 s on 16 vCPUs (AMD EPYC).", "rev-vdW-DF2 search for a saddle and its ends in our DFT code, with the learned potential PET-MAD choosing the steps, 2 runs (88 atoms): 721 to 1,027 s each on 16 vCPUs (Intel Xeon).", "rev-vdW-DF2 relaxation of a slab in our DFT code (84 atoms): 26 s on 16 vCPUs (AMD EPYC).", "rev-vdW-DF2 single point on a slab in our DFT code, with a search for lower electronic states, 3 runs (84 to 88 atoms): 16 to 207 s each on 16 vCPUs (AMD EPYC).", "r²SCAN+rVV10 single point on a slab in our DFT code, with a search for lower electronic states, 2 runs (84 to 88 atoms): 82 to 264 s each on 16 vCPUs (AMD EPYC, Intel Xeon).", "optB88-vdW single point on a slab in our DFT code, with a search for lower electronic states, 2 runs (84 to 88 atoms): 29 to 37 s each on 16 vCPUs (AMD EPYC, Intel Xeon).", "RPBE single point on a slab in our DFT code, with a search for lower electronic states, 2 runs (84 to 88 atoms): 19 to 44 s each on 16 vCPUs (AMD EPYC).", "searches for saddles and their ends with a learned potential, and not DFT (88 atoms): 19 s on one shared H100.", "rev-vdW-DF2 force constants of an adsorbate by finite differences in our DFT code (88 atoms): 282 s on 16 vCPUs (AMD EPYC)."]}